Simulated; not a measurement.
{"formula": "NiAu8Zn2", "space_group": "C2/m", "property": "orbital make-up of the electronic states", "method": {"name": "r²SCAN, with Löwdin's projections of the states", "program": "our DFT code", "known_error": "In our tests on 61 crystals, our DFT code and VASP agreed within 0.05 eV on a centre and 1 point on a share nine times in ten, but another choice of orbitals often changes a share by 10 to 60% of itself, and typically moves a centre by 0.1 eV, or by 0.3 for an early metal's d and 0.7 for a metal's p."}, "notes": ["Our DFT code projects the states on free atoms' orbitals, made orthogonal by Löwdin's method, and our own script averages over energy, so counts and shares are approximate.", "A shell's centre is the mean energy of the middle 80% of its filled states, over all its element's atoms, and its marks are the means around their 10% and 90% points. Its count includes its share of the bonds, so a formally empty shell has one too.", "In our tests against measurement (in arXiv:1505.05245 and arXiv:2007.11150), r²SCAN put the d states of Zn and Cd 1.6 to 3.2 eV too high.", "Energies are from the Fermi level, and states are counted down to −12 eV, or −17 for Zn 3d. A shell may have gaps between its marks, so its centre is a mean and needn't be a level. Weight in a distant band can pull a mark far out, and the centre too.", "Densities of states are of both spins, and are converged to about 5%, except beside narrow peaks and in dips. Those at the Fermi level are averaged over about 0.1 eV, so beside a steep edge they take in its tail.", "These states are calculated without spin–orbit coupling, which would split Au 5d."], "caution": "Some of these results are doubtful; see the notes after them.", "structure": {"cell": {"a": 14.279, "b": 4.093, "c": 6.438, "beta": 108.01}, "sites": [["Ni", "2a", 0, 0, 0], ["Au", "4i", 0.099, 0, 0.4522], ["Au", "4i", 0.1754, 0, 0.9189], ["Au", "4i", 0.3535, 0, 0.7962], ["Au", "4i", 0.4591, 0, 0.2612], ["Zn", "4i", 0.2804, 0, 0.3488]], "relaxed_in": "r²SCAN", "starting_structure": "a calculated one from the Alexandria database"}, "values": {"filled_shells": {"Ni 3d": {"electrons_per_atom": 9.0, "centre_eV": -1.0, "lower_mark_eV": -2.7, "upper_mark_eV": -0.4}, "Au 5d": {"electrons_per_atom": 9.8, "centre_eV": -4.66, "lower_mark_eV": -6.6, "upper_mark_eV": -2.7}, "Zn 3d": {"electrons_per_atom": 10.0, "centre_eV": -7.8, "lower_mark_eV": -8.1, "upper_mark_eV": -6.6}}, "states_at_the_fermi_level_per_eV_per_atom": 0.37, "mean_states_per_eV_per_atom_in_ranges_from_the_fermi_level": {"−1.5 to 0 eV": 0.72, "−0.3 to 0 eV": 0.45, "0 to 0.3 eV": 0.33, "0 to 1.5 eV": 0.28}, "shares_at_the_fermi_level_percent": {"Ni 3d": 31, "Au 5d": 17, "the rest": 51}, "states_at_the_fermi_level_per_eV_per_atom_of_its_element": {"Ni 3d": 1.26, "Au 5d": 0.088, "Zn 3d": 0.005}}, "ground_state": {"method": "r²SCAN", "program": "our DFT code", "energy_above_hull_meV_per_atom": 49, "magnetic_order": "antiferromagnetic", "kind_of_order_is_decided_in_this_method": false}, "notes_on_the_results": {"notes": ["Within 1.5 eV of the Fermi level the density of states, per eV and atom and averaged over about 0.1 eV, is highest (1.06) at −1.10 eV. It stays above half of that from −1.58 to −0.23 eV, which reaches beyond those 1.5 eV. Within 1.5 eV of the Fermi level it is lowest (0.25) at +1.30 eV.", "The rest of the states lies in shells that aren't named, such as most elements' outer s, or in no orbital, as between the atoms. At the Fermi level it is so large that the named shells are a poor description. Most metals' empty p shells aren't projected on, so their neighbours' counts and shares take in part of that weight.", "The remaining notes are on the crystal's structure and ground state.", "The magnetic order is undecided, since the lowest states are too close to rank with confidence. Only some starts reach its moments, and DFT often gives such a metal moments that the real one lacks, so this one's may not be real."]}, "run_times": {"this_property": ["Our DFT code, r²SCAN single point with density of states (22 atoms, 9×9×9 k-mesh, 17×17×17 k-mesh for the density of states, spin-polarised): 34 min on 16 vCPUs (Intel Xeon)."]}}